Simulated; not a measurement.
{"film": "Ni2Si", "face": "δ-Ni₂Si(100)", "precursor": "NiCp2", "co_reactants": ["SiH4"], "abbreviations": {"CpH": "cyclopentadiene, C5H6", "Cp": "cyclopentadienyl, C5H5"}, "about": "A calculated cycle of thermal atomic layer deposition (ALD), in growth on one face of the film itself, so it says nothing of nucleation on another material. Its values are calculated, and use a measurement only where they say so. The precursor and the process may never have been tried, and volatility wasn't calculated. * marks an adsorbed species, (g) a gas and (s) a solid. Formulas show which atoms are joined, and no multiple bonds.", "caveat": "In rev-vdW-DF2's tests of this slab with Cl, CO and an adatom, a finer k-mesh than the energies' moved an energy of adsorption by up to 0.007 eV (0.5%), a wider cell (where the site was the same) by 0.009 eV (0.7%), and more held layers by 0.07 eV (5.0%), where the percentages are of those energies' mean size. The film is taken to be this form of the crystal, though it may grow in another, or be amorphous.", "series": ["Thermal ALD on δ-Ni₂Si(100) with SiH4, in which the metal's precursor changes", "Thermal ALD on δ-Ni₂Si(100) from NiCp2, in which the co-reactant changes", "Thermal ALD from NiCp2 and SiH4, in which the film or its face changes"], "conditions": "NiCp2 at 10 Pa for 2 s, then SiH4 at 100 Pa for 10 s, each followed by 5 s in vacuum.", "method": {"slab": "The slab was cut from the crystal at rev-vdW-DF2's lattice (a = 5.016, b = 3.715, c = 7.040 Å), and is 6.9 Å thick, with its lowest 44% of atoms held and Ni outermost. In rev-vdW-DF2 it had the lowest surface energy, by only 1 to 3%, of 57 endings of 9 low-index faces that aren't polar, each in its smallest cell, at chemical potentials midway between those of the film's equilibria with its two neighbouring solids.", "dft": "Plane-wave PAW DFT in our DFT code. Each adsorbed fragment and each step was calculated alone on a slab about 11 to 14 Å wide. Learned potentials proposed poses and paths, and rev-vdW-DF2 gave the structures and the adsorbates' harmonic vibrations. r²SCAN+rVV10, optB88-vdW and RPBE are single points on those. optB88-vdW is close kin to rev-vdW-DF2, so their agreement shows little. RPBE has no dispersion, and can leave a molecule unbound on those structures, which acts as a false barrier to its landing, so its kinetics means little for bulky precursors.", "network": "The steps were listed by rule: the loss of each ligand, the scissions of small fragments, chosen transfers of H and of ligands, and the ways to volatile products. A step outside that list may be faster. A metal complex or silane that any of our cycles doses is taken only in the pose in which it lands, even where a step makes it on the face. Some have a form that is lower by 0.2 to about 2 eV, so such a step can be far too slow. A larger ligand breaks down only by the one or two routes that a rough search with the learned potential PET-MAD found easiest, and takes H in one order. That choice matters: for one Ru precursor, adding other cycles' carbon fragments cut the growth 7 to 600 times, and the precursor's own deposition thousands of times.", "rates": "Harmonic transition-state theory, on the adsorbates' own modes less a saddle's lowest, with those under 50 cm⁻¹ raised to that, and ideal gases with their full entropy. There's no tunnelling, and equivalent paths count once. Diffusion and a molecule's landing in its adsorbed state are assumed to have no barrier. An atom joins or leaves a solid, with no barrier, as a bare adatom. On a flat face a lone one usually lies well above the solid, so the last ligand may leave more easily at a real step or island. A metal atom can also do so with one of the face's O, as at a kink, and in a further run with one halogen. Either can give etching, which may or may not be real. Where DFT's layers of a compound film's own elements, or of Al or Zn, gather into islands, atoms also pass straight between those and the solids, which can speed etching as well as growth, though a step's values are a lone adatom's. Other atoms first have to leave theirs.", "simulation": "Our own mean-field rate equations, with 15 sites a nm² and nothing fitted to measurements, ran from the clean face for up to 100 cycles. Residues can go on building up for thousands, so even a growth that isn't marked as still changing may later fall, or stop. By-products never return, one with a metal, Si or B but no C or H leaves no faster than its vapour pressure in that functional allows (where it isn't also a reactant, and the calculated solids and 100 Pa of O2 can make it up; RPBE's is often many powers of ten above the others', and can give false etching), and the face keeps its structure. In a cycle, residues stay on top and block the face, and a solid that their chemical potentials favour is only noted. The precursor was also run by itself, on the steps that all its cycles on this face share, and once more with its metal's carbides, nitrides, oxides and phosphides free to grow and one atomic layer of the film within reach. Any carbon of its own can also become graphite, with no barrier, in a third such run, and in no other. In those three its own O, and its N except on a nitride, are crowded as its other fragments are. No other solid has a surface of its own, so the model can miss the growth of an oxide that ends a real window. The cycles ended sooner only where they repeated exactly, or were very slow to integrate. Any others are marked as still changing if their deposit varied by over 5% plus 0.005 atoms a nm² in the last 30, unless they swing. A swing's mean can depend on the time steps. The metal and each calculated compound of the film's two elements can grow, with no barrier to nucleation or to mixing, though a bare metal atom reaches a compound only through its pure solid, and one atomic layer of the earlier film can react in each cycle, or in the whole of a reactant's run by itself. Many windows rest on that depth. Si or B that nothing takes up stays adsorbed, so its dose limits itself by assumption. Bare foreign adatoms that are under 1e-20 a site name no solid, unless the face also holds islands of them, or bare carbon chains.", "crowding": "A fragment's binding weakens as in DFT's layers of it, or of one with the same two or more atoms other than H, and steeply beyond the densest, which a small cell can make too sharp for a large ligand. Any other, and NH3, is raised by the layer's spreading pressure times its van der Waals footprint, and if it's volatile by at most its binding. Any attraction in DFT's layers is left out, unless single atoms gather into islands. A gas with a calculated vapour pressure counts as volatile above 1e-4 Pa, a sharp switch that can itself start or stop the growth. Only this cycle's own layers lend their curves, so another cycle on this face may crowd the same fragment differently. A molecule that may lie on top of the layer takes almost no room, so one that evaporates slowly can pile up past a layer. A metal complex's saddle is raised as its reactants are, and any other by the mean of its two sides. There are no hydrogen bonds between unlike species, so NH3 and H2O are hindered too much. In 5678 of our rev-vdW-DF2 calculations of a fragment or a saddle in a layer of another, made after this rule was chosen, the mean rise was 0.52 eV, and 0.80 eV by this rule, whose mean error was 0.50 eV (77% of the rises' mean size). 40% of those layers were of O, CO, Cl or F, and 75% on pure metals. A full layer can jam, since a step's products need their whole size in it, which can give a false lack of growth. Growth can be very sensitive to those sizes: making one residue 7% smaller cut one cycle's a hundredfold, and giving fragments that differ only in H their own sizes, in place of one, moved some onsets by over 200 K, in several functionals alike. The model also assumes that H crowds only H, that bare metal atoms crowd only each other, that a co-reactant's own O, N, halogen, Si, B, Al or Zn species crowd only each other (but for O beside a halide or oxide precursor), and that all the rest crowd each other. In DFT's layers those groups do crowd each other. The assumption stands in for a real layer's defects and for reactions on top of it, so the groups' amounts can add up to more than a real face holds. One further run has a single group. Where a layer was calculated in two cells, and its lone fragment binds more strongly in the wider one than in the narrower, that gain is left out, as is any smaller repulsion."}, "checks_against_measurements": ["This model missed our pass mark against published processes (70% of each outcome right, and temperatures within 50 K, better than guessing their median and 75% in order). So did an earlier version, whose cases guided its changes. It ran at its own doses, on flat faces, and is fitted to no case, but wasn't built blind to any. Growth counted, self-limited or not, at any temperature that the paper tried, unless one foreign solid stayed favoured. The figures are rev-vdW-DF2's. Its new cases are too few for a pass. Of 6 processes that grew the metal, it grew it in 3, but all of those are just old cases with one more dose. In 6 that grew an oxide or a nitride, it grew no metal, but nothing else either. For 7 precursors, its temperatures of decomposition were a mean 219 K from the published ones (42% of the absolute temperature; +162 K with its sign), or 120 K (23%; +40 K) if their carbon can become graphite, against 85 K for guessing their median. Many of the published ones are only upper bounds, and one is disputed. On the old cases, which are no test of the changes, it grew the metal in 19 of the 24 that did (RPBE in 4, and rev-vdW-DF2 in 2 if every adsorbate crowds every other), and wrongly in 3 of the 11 that didn't. It was off by 78 K (16%; +58 K) in 18 lowest reported temperatures of growth, against 47 K for guessing, and by 267 K (50%; +255 K) in 8 of decomposition, or 126 K (24%; +37 K) with graphite, against 86 K. Temperatures outside 50 to 650 °C count as those ends, and without graphite 9 of the 15 precursors didn't decompose below 650 °C. Most of the processes that grew the metal burn the ligands of Ru, Rh or Ir, and none confirms the model's growth from a chloride, or of a silicide or an aluminide.", "Against the tabulated enthalpies of 26 whole reactions of 12 precursors (halides, carbonyls and RuO₄), for each molecule of precursor, the mean absolute error was 1.57 eV (47% of the mean size) in rev-vdW-DF2, 1.59 (47%) in r²SCAN+rVV10, 1.94 (57%) in optB88-vdW and 1.76 (52%) in RPBE. Every one was too far uphill in every method, so the methods' spread doesn't show this error. VASP repeated three of them in all but RPBE, and was a further 0.05 to 0.36 eV uphill (2% to 13% of the error). In rev-vdW-DF2, 93 differences between them of over 0.3 eV (5.1 on average) were 15% off, and 95% had the right sign. So rev-vdW-DF2 missed our pass mark (0.5 eV and 15%). For 3 that burn two precursors' ligands, the mean absolute error was 5.53 eV (8.9% of the mean size) in rev-vdW-DF2, 4.46 (7.1%) in r²SCAN+rVV10, 5.67 (9.1%) in optB88-vdW and 4.88 (7.8%) in RPBE. So rev-vdW-DF2 missed our pass mark (the same).", "Against 15 barriers of small molecules on Ru, Rh, Ir and NiAl, derived from measurements (three are those of functionals that match molecular beams, one of them RPBE), the mean absolute error was 0.41 eV (46% of the mean size) in rev-vdW-DF2, 0.50 (55%) in r²SCAN+rVV10, 0.35 (39%) in optB88-vdW and 0.16 (18%) in RPBE. On average rev-vdW-DF2 put the 7 from the gas 0.56 eV (77%) too low, the 5 splittings on the surface 0.29 eV (31%) too low and the 3 recombinations 0.28 eV (22%) too high. In rev-vdW-DF2, 29 differences between them of over 0.2 eV (0.87 on average) were 58% off, and 86% had the right sign. So rev-vdW-DF2 missed our pass mark (0.2 eV and 25%, with differences under 50% off and 85% right in sign). RPBE met it. Trends between faces are barely tested. No measured case had a halogen, a precursor or a large ligand, or was on Mo or a silicide.", "Against 9 binding energies of H, O and small molecules on Ru, Rh and Ir, derived from measurements, the mean absolute error was 0.33 eV (29% of the mean size) in rev-vdW-DF2, 0.49 (43%) in r²SCAN+rVV10, 0.33 (29%) in optB88-vdW and 0.29 (25%) in RPBE. In rev-vdW-DF2, all of them were too strong. RPBE's error is mostly that of NH₃ and two alkanes, which it binds too weakly or not at all. In rev-vdW-DF2, 7 differences between them of over 0.2 eV (0.61 on average) were 25% off, and 100% had the right sign. So rev-vdW-DF2 missed our pass mark (0.2 eV and 25%, with differences under 50% off and 85% right in sign). Trends between faces are barely tested. No measured case had a halogen, a precursor or a large ligand, or was on Mo or a compound."], "this_network": {"fragments": 53, "steps": {"with a saddle": 68, "with no saddle on their lowest proposed path": 1, "with an estimated top": 1}, "layers": 12}, "how_steps_are_given": "Each functional's list is the reaction energy and the barrier (electronic, in eV), and log10 of the rate constant per second at 200, 300 and 400 °C. All are for the bare face, and count from reactants that lie apart, so crowding changes them. A rate is the constant times each reactant's coverage, and a landing's is for one site at its dose's pressure. The bonds and the prefactor are rev-vdW-DF2's, and the prefactor goes with the electronic barrier at 300 °C. The lists of fastest steps rank only scissions, chosen transfers and desorption, and not additions or most other reverse steps, which may be faster.", "cycle": {"simulation": "rev-vdW-DF2's at 400 °C", "outcome": "no growth of Ni2Si, with solid C favoured", "route": "A closed route for one unit of film, which doesn't run at any useful rate. It's pieced together from the commonest steps in any of that simulation's cycles, with a preference for taking up a co-reactant and for ordinary by-products.", "net": {"reaction": "2 NiCp2(g) + SiH4(g) → Ni2Si(s) + 4 CpH(g)", "electronic energy, and free energy at 200, 300 and 400 °C with each gas at 1 bar, in eV": {"rev-vdW-DF2": [-3.65, -4.15, -4.3, -4.44], "r²SCAN+rVV10": [-2.86, -3.36, -3.51, -3.65], "optB88-vdW": [-3.43, -3.93, -4.08, -4.22], "RPBE": [-3.46, -3.96, -4.11, -4.25]}, "agreement": "The functionals agree on the sign at 300 °C, where they differ by up to 0.79 eV, or 20% of its mean size.", "by_other_methods": {"about": "Enthalpy at 298 K, partly from measurement. The gases and the solid's free atoms are in each method, in Gaussians, with rev-vdW-DF2's vibrations. The atoms condense by their elements' measured enthalpies of sublimation (CRC Handbook, 2000), and a compound forms from its elements in rev-vdW-DF2. It has no spin–orbit coupling, whose lowering of a heavy atom would put deposition further downhill. No rate or simulation uses it. Against the tabulated enthalpies of 12 reductions of gaseous halides and oxides by H₂, the mean absolute error was 0.46 eV (20% of the mean size) in ωB97M-V, 0.55 (23%) in ωB97M(2) and 0.35 (15%) in CCSD(T). So ωB97M-V missed our pass mark (0.5 eV and 15%). On the 26 reactions by which the slabs' methods were checked, the mean absolute error was 0.72 eV (21% of the mean size) in ωB97M-V, 0.85 (25%) in ωB97M(2) and 0.32 (9.4%) in CCSD(T). On the 3 that burn ligands, the mean absolute error was 1.68 eV (2.7% of the mean size) in ωB97M-V, 1.68 (2.7%) in ωB97M(2) and 0.32 (2.1%) in CCSD(T) (on the 1 that gave a value). No scored case had Rh or Ir. The double hybrid ωB97M(2) can break down on Ni and Co complexes: it gives 4.0 eV for Ni(CO)4 → Ni + 4 CO, over twice CCSD(T)'s 1.9. No scored case had Co.", "enthalpy_at_25_°C_eV": {"CCSD(T)": -2.16, "ωB97M-V": -3.34, "ωB97M(2)": -1.46}}}, "doses": [{"dose": "NiCp2", "sum": "2 NiCp2(g) + 5 Si* → Ni2Si(s) + 4 cyclo[CH(Si)CHCHCHCH]*", "steps": [{"step": "NiCp2(g) → NiCp2*", "times": "2", "rev-vdW-DF2": [-1.74, 0.0, 3.8, 3.7, 3.7], "r²SCAN+rVV10": [-1.61, 0.0, 3.8, 3.7, 3.7], "optB88-vdW": [-1.68, 0.0, 3.8, 3.7, 3.7], "RPBE": [-0.43, 0.0, 2.8, 2.1, 1.7]}, {"step": "NiCp2* → Ni(Cp)* + (Cp)*", "times": "2", "note": "Its top is the highest of several saddles.", "rev-vdW-DF2": [-2.47, 0.64, 7.1, 8.1, 8.8], "r²SCAN+rVV10": [-2.49, 0.71, 6.3, 7.5, 8.3], "optB88-vdW": [-2.37, 0.72, 6.3, 7.5, 8.3], "RPBE": [-1.6, 1.12, 2.0, 3.9, 5.2], "bonds_at_the_saddle": "Ni–C 2.04 Å", "log10_prefactor": 13.8}, {"step": "Ni(Cp)* → Ni* + (Cp)*", "times": "2", "rev-vdW-DF2": [0.34, 0.6, 6.6, 7.8, 8.6], "r²SCAN+rVV10": [0.47, 0.65, 6.0, 7.3, 8.2], "optB88-vdW": [0.32, 0.58, 6.8, 7.9, 8.7], "RPBE": [0.31, 0.54, 7.2, 8.2, 9.0], "bonds_at_the_saddle": "Ni–C 2.86 Å", "log10_prefactor": 13.0}, {"step": "(Cp)* + Si* → cyclo[CH(Si)CHCHCHCH]*", "times": "4", "rev-vdW-DF2": [-0.32, 0.34, 8.3, 9.0, 9.5], "r²SCAN+rVV10": [-0.57, 0.21, 9.8, 10.2, 10.5], "optB88-vdW": [-0.26, 0.37, 8.0, 8.7, 9.3], "RPBE": [-0.25, 0.37, 8.0, 8.7, 9.3], "bonds_at_the_saddle": "Si–C 2.94 Å", "log10_prefactor": 12.0}, {"step": "Ni* → Ni(s)", "times": "2", "reaction_energy_eV": {"rev-vdW-DF2": -0.06, "r²SCAN+rVV10": -0.2, "optB88-vdW": -0.02, "RPBE": 0.08}}, {"step": "2 Ni(s) + Si* → Ni2Si(s)", "reaction_energy_eV": {"rev-vdW-DF2": -1.16, "r²SCAN+rVV10": -1.23, "optB88-vdW": -1.06, "RPBE": -1.04}}]}, {"dose": "SiH4", "sum": "4 cyclo[CH(Si)CHCHCHCH]* + SiH4(g) → 4 CpH(g) + 5 Si*", "steps": [{"step": "cyclo[CH(Si)CHCHCHCH]* → (Cp)* + Si*", "times": "4", "rev-vdW-DF2": [0.32, 0.67, 6.6, 7.9, 8.7], "r²SCAN+rVV10": [0.57, 0.78, 5.4, 6.9, 7.9], "optB88-vdW": [0.26, 0.63, 7.0, 8.2, 9.0], "RPBE": [0.25, 0.62, 7.1, 8.3, 9.1], "bonds_at_the_saddle": "Si–C 2.94 Å", "log10_prefactor": 13.7}, {"step": "SiH4(g) → SiH4*", "rev-vdW-DF2": [-1.7, 0.0, 5.2, 5.1, 5.1], "r²SCAN+rVV10": [-2.01, 0.0, 5.2, 5.1, 5.1], "optB88-vdW": [-1.55, 0.0, 5.2, 5.1, 5.1], "RPBE": [-1.1, 0.0, 5.2, 5.1, 5.1]}, {"step": "SiH4* → SiH3* + H*", "rev-vdW-DF2": [-0.44, 0.1, 12.1, 12.2, 12.3], "r²SCAN+rVV10": [-0.53, 0.15, 11.6, 11.8, 12.0], "optB88-vdW": [-0.3, 0.09, 12.2, 12.3, 12.4], "RPBE": [-0.38, 0.02, 13.0, 13.0, 13.0], "bonds_at_the_saddle": "Si–H 2.10 Å", "log10_prefactor": 13.1}, {"step": "SiH3* → SiH2* + H*", "rev-vdW-DF2": [0.37, 0.37, 9.9, 10.5, 11.0], "r²SCAN+rVV10": [0.43, 0.43, 9.4, 10.1, 10.7], "optB88-vdW": [0.39, 0.41, 9.6, 10.3, 10.8], "RPBE": [0.35, 0.37, 9.9, 10.5, 11.0], "bonds_at_the_saddle": "Si–H 2.37 Å", "log10_prefactor": 13.8}, {"step": "SiH2* → SiH* + H*", "rev-vdW-DF2": [0.03, 0.34, 10.3, 10.8, 11.2], "r²SCAN+rVV10": [0.02, 0.41, 9.5, 10.2, 10.7], "optB88-vdW": [0.06, 0.37, 9.9, 10.5, 10.9], "RPBE": [-0.06, 0.3, 10.6, 11.1, 11.5], "bonds_at_the_saddle": "Si–H 2.30 Å", "log10_prefactor": 13.8}, {"step": "SiH* → Si* + H*", "rev-vdW-DF2": [-0.02, 0.22, 11.4, 11.7, 12.0], "r²SCAN+rVV10": [0.17, 0.29, 10.7, 11.1, 11.5], "optB88-vdW": [0.01, 0.29, 10.7, 11.2, 11.5], "RPBE": [-0.05, 0.37, 9.9, 10.5, 10.9], "bonds_at_the_saddle": "Si–H 1.91 Å", "log10_prefactor": 13.7}, {"step": "(Cp)* + H* → CpH*", "times": "4", "rev-vdW-DF2": [-0.37, 0.68, 5.1, 6.4, 7.3], "r²SCAN+rVV10": [-0.43, 0.64, 5.4, 6.7, 7.5], "optB88-vdW": [-0.43, 0.73, 4.6, 5.9, 6.9], "RPBE": [-0.46, 0.71, 4.7, 6.1, 7.0], "bonds_at_the_saddle": "C–H 1.59 Å", "log10_prefactor": 12.3}, {"step": "CpH* → CpH(g)", "times": "4", "rev-vdW-DF2": [2.15, 2.15, -4.3, -0.4, 2.2], "r²SCAN+rVV10": [2.41, 2.41, -7.1, -2.7, 0.3], "optB88-vdW": [2.06, 2.06, -3.3, 0.3, 2.9], "RPBE": [0.99, 0.99, 8.1, 9.8, 10.9], "log10_prefactor": 18.5}]}]}, "competing_reactions": {"fastest_steps_of_each_reactant_and_ligand": {"NiCp2*": [{"step": "NiCp2* → Ni(Cp)* + (Cp)*", "values": "as above"}, {"step": "NiCp2* → Ni(cyclo[CCHCHCHCH])(Cp)* + H*", "rev-vdW-DF2": [-2.35, 0.97, 4.0, 5.6, 6.8], "r²SCAN+rVV10": [-2.51, 1.0, 3.7, 5.4, 6.6], "optB88-vdW": [-2.1, 1.02, 3.5, 5.2, 6.4], "RPBE": [-1.34, 1.12, 2.4, 4.3, 5.7], "bonds_at_the_saddle": "C–H 1.98 Å", "log10_prefactor": 14.2}, {"step": "NiCp2* + H* → Ni(Cp)* + CpH*", "note": "Its top isn't a converged saddle, but is held where a learned potential's was.", "rev-vdW-DF2": [-2.84, 1.0, 3.3, 4.8], "r²SCAN+rVV10": [-2.92, 1.03, 3.2, 5.1, 6.4], "optB88-vdW": [-2.81, 1.17, 1.8, 3.9, 5.4], "RPBE": [-2.06, 1.32, 0.2, 2.6, 4.3], "log10_prefactor": 14.2}, {"step": "NiCp2* → NiCp2(g)", "rev-vdW-DF2": [1.74, 1.74, 0.0, 3.1, 5.3], "r²SCAN+rVV10": [1.61, 1.61, 1.4, 4.3, 6.3], "optB88-vdW": [1.68, 1.68, 0.7, 3.7, 5.7], "RPBE": [0.43, 0.43, 13.0, 13.1, 13.1], "log10_prefactor": 18.4}], "SiH4*": [{"step": "SiH4* → SiH3* + H*", "values": "as above"}, {"step": "SiH4* → SiH4(g)", "rev-vdW-DF2": [1.7, 1.7, -2.0, 1.0, 3.2], "r²SCAN+rVV10": [2.01, 2.01, -5.3, -1.7, 0.8], "optB88-vdW": [1.55, 1.55, -0.4, 2.4, 4.3], "RPBE": [1.1, 1.1, 4.4, 6.3, 7.6], "log10_prefactor": 16.0}], "(Cp)*": [{"step": "(Cp)* → cyclo[CCHCHCHCH]* + H*", "rev-vdW-DF2": [0.65, 1.02, 2.5, 4.3, 5.6], "r²SCAN+rVV10": [0.5, 0.87, 4.2, 5.7, 6.7], "optB88-vdW": [0.74, 1.11, 1.6, 3.5, 4.9], "RPBE": [0.62, 1.07, 2.0, 3.9, 5.2], "bonds_at_the_saddle": "C–H 1.82 Å", "log10_prefactor": 13.3}, {"step": "(Cp)* → CHCHCHCHCH*", "rev-vdW-DF2": [0.86, 1.07, 1.0, 2.9, 4.3], "r²SCAN+rVV10": [0.86, 1.11, 0.6, 2.6, 4.0], "optB88-vdW": [0.87, 1.1, 0.7, 2.7, 4.1], "RPBE": [0.92, 1.13, 0.4, 2.4, 3.9], "bonds_at_the_saddle": "C–C 2.09 Å", "log10_prefactor": 12.4}]}, "the_precursor_alone": {"about": "One dose and purge of the precursor on the clean face at 400 °C, in rev-vdW-DF2's simulation.", "gases_given_off_less_taken_up_per_nm2": {"H2(g)": 3.5, "NiCp2(g)": -1.9, "C2H2(g)": 0.02}, "left_on_each_nm2": {"cyclo[CCCHCHCH]*": 2.9, "cyclo[CH(Si)CHCHCHCH]*": 0.53, "CHCHC*": 0.42, "C2*": 0.4, "Ni*": 0.35}, "one_of_its_routes": "12/7 Ni2Si(s) + NiCp2(g) → 1/7 Ni31Si12(s) + 2 cyclo[CCCHCHCH]* + 2 H2(g)", "steps": [{"step": "NiCp2(g) → NiCp2*", "values": "as above"}, {"step": "NiCp2* → Ni(Cp)* + (Cp)*", "values": "as above"}, {"step": "Ni(Cp)* → Ni(cyclo[CCHCHCHCH])* + H*", "times": "2", "rev-vdW-DF2": [0.58, 0.79, 6.1, 7.2, 8.1], "r²SCAN+rVV10": [0.54, 0.74, 6.5, 7.6, 8.4], "optB88-vdW": [0.72, 0.96, 4.2, 5.8, 6.8], "RPBE": [0.68, 0.96, 4.2, 5.7, 6.8], "bonds_at_the_saddle": "C–H 1.91 Å", "log10_prefactor": 14.2}, {"step": "Ni(cyclo[CCHCHCHCH])* → Ni* + cyclo[CCHCHCHCH]*", "times": "2", "rev-vdW-DF2": [0.41, 0.71, 4.7, 6.1, 7.0], "r²SCAN+rVV10": [0.43, 0.78, 4.0, 5.4, 6.5], "optB88-vdW": [0.34, 0.64, 5.4, 6.7, 7.5], "RPBE": [0.25, 0.64, 5.5, 6.7, 7.6], "bonds_at_the_saddle": "Ni–C 3.31 Å", "log10_prefactor": 12.3}, {"step": "Ni* + (Cp)* → Ni(Cp)*", "rev-vdW-DF2": [-0.34, 0.25, 9.7, 10.2, 10.6], "r²SCAN+rVV10": [-0.47, 0.18, 10.5, 10.9, 11.1], "optB88-vdW": [-0.32, 0.26, 9.6, 10.1, 10.5], "RPBE": [-0.31, 0.23, 9.9, 10.4, 10.8], "bonds_at_the_saddle": "Ni–C 2.86 Å", "log10_prefactor": 12.5}, {"step": "cyclo[CCHCHCHCH]* → cyclo[CCCHCHCH]* + H*", "times": "2", "rev-vdW-DF2": [0.2, 0.76, 6.9, 8.1, 8.9], "r²SCAN+rVV10": [0.19, 0.83, 6.1, 7.4, 8.3], "optB88-vdW": [0.21, 0.79, 6.6, 7.8, 8.7], "RPBE": [0.29, 0.81, 6.4, 7.7, 8.5], "bonds_at_the_saddle": "C–H 1.85 Å", "log10_prefactor": 14.8}, {"step": "2 H* → H2*", "times": "2", "rev-vdW-DF2": [-0.04, 0.4, 9.3, 10.1, 10.7], "r²SCAN+rVV10": [-0.05, 0.37, 9.7, 10.4, 10.9], "optB88-vdW": [-0.09, 0.4, 9.4, 10.2, 10.7], "RPBE": [-0.01, 0.47, 8.7, 9.6, 10.2], "bonds_at_the_saddle": "H–H 1.59 Å", "log10_prefactor": 13.7}, {"step": "H2* → H2(g)", "times": "2", "rev-vdW-DF2": [0.58, 0.58, 9.0, 9.9, 10.6], "r²SCAN+rVV10": [0.73, 0.73, 7.4, 8.6, 9.5], "optB88-vdW": [0.52, 0.52, 9.7, 10.5, 11.1], "RPBE": [0.37, 0.37, 11.2, 11.7, 12.1], "log10_prefactor": 15.0}, {"step": "Ni* → Ni(s)", "values": "as above"}, {"step": "31/7 Ni2Si(s) → 2/7 Ni31Si12(s) + Si*", "times": "0.3871", "reaction_energy_eV": {"rev-vdW-DF2": 0.79, "r²SCAN+rVV10": 0.94, "optB88-vdW": 0.69, "RPBE": 0.68}}, {"step": "Ni(s) + Si* → NiSi(s)", "reaction_energy_eV": {"rev-vdW-DF2": -0.54, "r²SCAN+rVV10": -0.59, "optB88-vdW": -0.5, "RPBE": -0.42}}, {"step": "31/19 NiSi(s) → 1/19 Ni31Si12(s) + Si*", "times": "0.6129", "reaction_energy_eV": {"rev-vdW-DF2": 0.09, "r²SCAN+rVV10": 0.13, "optB88-vdW": 0.09, "RPBE": -0.04}}]}, "by_thermodynamics": {"about": "Each reactant's most favourable overall reaction by itself or with the film, whatever its rate, among the calculated solids and this network's gases, by rev-vdW-DF2's free energy at 300 °C.", "NiCp2": {"reaction": "12/7 Ni2Si(s) + NiCp2(g) → 1/7 Ni31Si12(s) + 15/2 C(s) + 5/2 CH4(g)", "electronic energy, and free energy at 200, 300 and 400 °C with each gas at 1 bar, in eV": {"rev-vdW-DF2": [-5.71, -6.38, -6.51, -6.63], "r²SCAN+rVV10": [-5.51, -6.18, -6.31, -6.43], "optB88-vdW": [-5.83, -6.5, -6.63, -6.75], "RPBE": [-4.53, -5.2, -5.33, -5.45]}, "agreement": "The functionals agree on the sign at 300 °C, where they differ by up to 1.30 eV, or 21% of its mean size."}, "SiH4": {"reaction": "Ni2Si(s) + SiH4(g) → 2 NiSi(s) + 2 H2(g)", "electronic energy, and free energy at 200, 300 and 400 °C with each gas at 1 bar, in eV": {"rev-vdW-DF2": [-0.6, -1.09, -1.18, -1.27], "r²SCAN+rVV10": [-0.51, -1.0, -1.09, -1.19], "optB88-vdW": [-0.48, -0.97, -1.06, -1.16], "RPBE": [-0.32, -0.81, -0.9, -0.99]}, "agreement": "The functionals agree on the sign at 300 °C, where they differ by up to 0.28 eV, or 26% of its mean size."}}, "decomposition_in_the_gas": {"method": "Single points in Gaussian bases in our DFT code, on PBE0-D3(BJ) structures, for the single steps that a search with the learned potential OrbMol-v2 found likeliest. Saddles have transition-state theory's rates, and bonds that break without one a ceiling, from rejoining at every collision. The rates are for 10 Pa of the vapour in 100 Pa of N2, and are forward ones alone, so less is lost where the products rejoin. Surfaces, chains and routes of several steps aren't counted, and can be far faster. Against 5 measured rates of silanes' and aluminium alkyls' eliminations at high pressure, the rates were off by a mean factor of 18.1 in ωB97M-V, 19.8 in PBE0-D3(BJ) and 86.0 in r²SCAN-D4. As free-energy barriers, in ωB97M-V, 8 differences between them of over 0.2 eV (0.68 on average) were 29% off, and 100% had the right sign. So ωB97M-V missed our pass mark (tenfold, with differences under 50% off and 85% right in sign). No transition metal's rate was checked, nor the slowing at low pressure. These rates aren't in the simulation.", "NiCp2": {"fastest_at_400_°C": "NiCp2 → NiCp + Cp", "doubts": ["Some of these results are doubtful; see the notes after them."], "log10 of a ceiling on the calculated channels' forward rate per second at 200, 300 and 400 °C": {"ωB97M-V": [-16.3, -10.0, -5.5], "PBE0-D3(BJ)": [-17.3, -10.8, -6.2], "r²SCAN-D4": [-20.6, -13.5, -8.5], "ωB97M(2)": [-19.8, -12.8, -7.9], "CCSD(T)": [-20.6, -13.5, -8.5]}, "notes_on_the_results": {"doubts": ["ωB97M-V's energy of NiCp2 → NiCp + Cp is 38 kJ/mol below CCSD(T)'s 390 (both electronic), so the main value is unsure."]}}, "SiH4": {"fastest_at_400_°C": "SiH4 → SiH2 + H2", "doubts": ["This molecule is one of the check's. At 837 °C and high pressure, ωB97M-V's rate for single molecules is 7.4 times too slow."], "log10 of the calculated channels' forward rate per second at 200, 300 and 400 °C": {"ωB97M-V": [-13.9, -9.4, -6.3], "PBE0-D3(BJ)": [-14.8, -10.2, -6.9], "r²SCAN-D4": [-15.2, -10.5, -7.2], "ωB97M(2)": [-14.9, -10.2, -7.0], "CCSD(T)": [-14.4, -9.8, -6.7]}}}}, "simulated_growth": {"about": "Simulated every 25 °C. Growth is the metal's atoms a nm² in the last cycle, and counts from 0.15. It's unlimited, as in chemical vapour deposition, if it's over 30 or if a dose of the precursor by itself still deposits over a quarter as much after 200 to 1,900 s of it, on the shared steps, which lack any traps or routes that this cycle's add. That deposit may then still be changing, by tenfold or more. What one reactant deposits otherwise is named at about that share, and etching is a net loss of the metal. Such rates assume an endless supply of gas. Self-limited growth needn't be saturated, since the cycle may clear the residues that stop a reactant by itself. A window is where growth is self-limited, the metal's share of the deposit is within 9 at.% of the film's, the precursor doesn't go on depositing with its residues, and no foreign solid is named. One is named only if it's favoured at the end of every dose (in unlimited growth, of the precursor's), among the elements and the incomplete set of compounds, nearly all binary, that were calculated. The face also has to hold over one atom a nm² of each of its foreign elements, even if only in whole ligands, so a solid may be favoured within a window too. Of several, the one that gains most for each of its atoms is named, though another may be more stable. All four functionals put every checked deposition from a halide, a carbonyl or RuO4 too far uphill, by about half of its enthalpy's mean size, so a lack of growth, or etching, may be false even where they agree.", "doubt": "The precursor's carbon has no sink in the model's main runs, so any that stays shuts the face, and limits the growth by assumption. A lack of deposition by the precursor alone, or a window's upper end, is therefore no sign that it's stable. In the other limit, if its carbon can also become graphite with no barrier, which may be too easy, the precursor alone first goes on depositing at 450 °C in rev-vdW-DF2. Only bare C atoms and chains become graphite, so any other fragments can jam the face, and delay that by over 100 K. Near or below the simulated amounts of Si*, DFT's layers rebuild the face or react, so their saturation is unsure, and a real face may go on reacting.", "rev-vdW-DF2": {"outcomes": {"50 to 75 °C": "no growth of Ni2Si", "100 °C": "no growth of Ni2Si, with solid C favoured", "125 °C": "no growth of Ni2Si, with solid SiC favoured", "150 °C": "no growth of Ni2Si", "175 to 225 °C": "no growth of Ni2Si, with solid SiC favoured", "250 to 650 °C": "no growth of Ni2Si, with solid C favoured"}, "°C": [100, 150, 200, 250, 300, 350, 400], "Ni in a cycle": [0, 0, 0.006, 0, 0, 0, 0], "Si in a cycle": [0, 0, 0.012, 0, 0, 0, 0], "Ni from the precursor alone, with no sink for its carbon": [0, 0, 0, 0, 0, 0, 0], "Ni from the precursor alone, if its residues can form solids, and its carbon graphite, with no barrier": [0, 0, 0, 0, 0, 0, 0.022], "still_changing_in_the_last_cycle": "525 to 575 °C", "C left in broken ligands by its first dose": [15, 15, 15, 14, 15, 18, 19], "at_400_°C_where_the_cycles_give_no_growth": {"left_on_each_nm2": {"Si*": 16, "CHCHC*": 3.0, "C2*": 2.3, "cyclo[CCCHCHCH]*": 0.61}, "most_limiting_step": "CHC* + H* → C2H2*, in the dose and purge of SiH4. Its barrier on the bare face is 0.50 eV. Made ten times faster both ways, it raises the growth a few cycles later from 0.0015 to 0.0058, the most of 13 tried that pile up no residue. Over the last 20 of 200 more cycles the mean growth is 0.0072 with that haste, and 0.0013 without."}}, "r²SCAN+rVV10": {"outcomes": {"50 to 75 °C": "no growth of Ni2Si", "100 °C": "no growth of Ni2Si, with solid SiC favoured", "125 to 150 °C": "no growth of Ni2Si", "175 to 400 °C": "no growth of Ni2Si, with solid SiC favoured", "425 °C": "no growth of Ni2Si, with solid C favoured", "450 to 650 °C": "no growth of Ni2Si, with solid SiC favoured"}, "°C": [100, 150, 200, 250, 300, 350, 400], "Ni in a cycle": [0, 0, 0.0052, 0, 0, 0, 0], "Si in a cycle": [0, 0, 0.01, 0, 0, 0, 0.0051], "Ni from the precursor alone, with no sink for its carbon": [0, 0, 0, 0, 0.0071, 0, 0], "Ni from the precursor alone, if its residues can form solids, and its carbon graphite, with no barrier": [0, 0, 0, 0, 0.007, 0, 0.0067], "still_changing_in_the_last_cycle": "200 °C", "C left in broken ligands by its first dose": [12, 13, 13, 12, 15, 15, 14], "at_400_°C_where_the_cycles_give_no_growth": {"left_on_each_nm2": {"Si*": 16, "CHCHC*": 4.3, "C2*": 0.81, "cyclo[CCCHCHCH]*": 0.32}}}, "optB88-vdW": {"outcomes": {"50 to 75 °C": "no growth of Ni2Si", "100 to 125 °C": "no growth of Ni2Si, with solid SiC favoured", "150 °C": "no growth of Ni2Si", "175 to 225 °C": "no growth of Ni2Si, with solid SiC favoured", "250 to 650 °C": "no growth of Ni2Si, with solid C favoured"}, "°C": [100, 150, 200, 250, 300, 350, 400], "Ni in a cycle": [0, 0, 0, 0, 0, 0, 0], "Si in a cycle": [0, 0, 0, 0, 0, 0, 0], "Ni from the precursor alone, with no sink for its carbon": [0, 0, 0, 0, 0.0051, 0, 0], "Ni from the precursor alone, if its residues can form solids, and its carbon graphite, with no barrier": [0, 0, 0, 0, 0.0054, 0.0065, 0.025], "still_changing_in_the_last_cycle": "175 °C", "C left in broken ligands by its first dose": [15, 15, 14, 14, 16, 20, 18], "at_400_°C_where_the_cycles_give_no_growth": {"left_on_each_nm2": {"Si*": 16, "C2*": 2.0, "cyclo[CCCHCHCH]*": 1.7, "CHCHC*": 1.6}, "most_limiting_step": "The face is still slowly filling with C, of which the doses remove less than they bring."}}, "RPBE": {"outcomes": {"50 to 575 °C": "no growth of Ni2Si", "600 to 650 °C": "no growth of Ni2Si, with solid SiC favoured"}, "°C": [100, 150, 200, 250, 300, 350, 400], "Ni in a cycle": [0, 0, 0, 0, 0, 0, 0], "Si in a cycle": [0, 0, 0, 0, 0, 0, 0], "Ni from the precursor alone, with no sink for its carbon": [0, 0, 0, 0, 0, 0, 0], "Ni from the precursor alone, if its residues can form solids, and its carbon graphite, with no barrier": [0, 0, 0, 0, 0, 0, 0], "C left in broken ligands by its first dose": [0, 0, 0, 0, 0, 0, 0], "at_400_°C_where_the_cycles_give_no_growth": {"left_on_each_nm2": {"Si*": 15}, "most_limiting_step": "NiCp2* → Ni(cyclo[CCHCHCHCH])(Cp)* + H*, in the dose and purge of NiCp2. Its barrier on the bare face is 1.12 eV. Made ten times faster both ways, it raises the growth a few cycles later from 7.3e-05 to 0.00056, the most of 13 tried that pile up no residue. Over the last 20 of 200 more cycles the mean growth is 0.00046 with that haste, and 7.1e-05 without."}}, "rev-vdW-DF2, if every adsorbate crowds every other": {"50 to 500 °C": "no growth of Ni2Si", "525 °C": "no growth of Ni2Si; the precursor by itself deposits more if its residues can form Ni3C (which is unstable to its elements at 300 °C, and so stands for an impure film)", "550 to 575 °C": "no growth of Ni2Si", "600 to 650 °C": "no growth of Ni2Si; the precursor by itself deposits more if its residues can form Ni3C (which is unstable to its elements at 300 °C, and so stands for an impure film)"}}, "one_simulated_cycle": {"about": "Cycle 100 of rev-vdW-DF2's simulation at 400 °C, on each nm². Only the largest amounts are given.", "doses": [{"dose": "NiCp2", "gases_given_off_less_taken_up": {}, "left_after_its_purge": {"Si*": 16, "CHCHC*": 3.0, "C2*": 2.2, "cyclo[CCCHCHCH]*": 0.61}, "change_in_solids": {}}, {"dose": "SiH4", "gases_given_off_less_taken_up": {"H2(g)": 0.0081, "C2H2(g)": 0.0053}, "left_after_its_purge": {"Si*": 16, "CHCHC*": 3.0, "C2*": 2.3, "cyclo[CCCHCHCH]*": 0.61}, "change_in_solids": {}}]}, "simulated_window_up_to_400_°C": {"rev-vdW-DF2": "none", "r²SCAN+rVV10": "none", "optB88-vdW": "none", "RPBE": "none", "agreement": "No functional has one.", "rev-vdW-DF2, if every adsorbate crowds every other": "none"}}